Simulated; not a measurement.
{"formula": "Sc6TeO12", "space_group": "R-3", "property": "vacancy", "of": {"defect": "Sc vacancy", "charge": 0}, "method": {"name": "r²SCAN supercell, relaxed in a fixed cell", "program": "dft", "known_error": "In 25 pure metals the vacancy's energy was 0.3 eV from the measured one on average and up to 1.1 eV off, and five vacancies other than O's in compounds with a gap were 0.2 to 1.1 eV too low; no alloy or metallic compound was checked, and of magnetic compounds only two oxides, whose O vacancies were 0.3 and 0.9 eV too high."}, "notes": ["It is in a supercell of 114 atoms that repeats every 11.1 Å.", "In the compound the chemical potential of Sc is at most its element's, and wherever it is lower, the vacancy costs less by as much.", "Only the neutral defect was calculated, though in a crystal with a gap a charged one may cost less.", "The values leave out spin–orbit coupling.", "The remaining notes are on the crystal's structure and ground state.", "The gap in r²SCAN is typically 20 to 30% too narrow, by our tests."], "caution": "Some of these results are doubtful; see the notes after them.", "values": {"formation_energy_with_its_atom_put_in_its_element_eV": 13.61, "the_same_with_no_atom_moved_eV": 15.62, "element_as": "hcp Sc (space group P6_3/mmc, ferromagnetic in r²SCAN, unlike the real metal; the moments lower that metal by about 40 meV per Sc atom)", "change_of_net_moment_muB": 1.0}, "structure": {"cell": {"a": 9.253, "c": 8.734}, "sites": [["Sc", "18f", 0.0342, 0.2491, 0.64], ["Te", "3a", 0, 0, 0], ["O", "18f", 0.0252, 0.2182, 0.3959], ["O", "18f", 0.0286, 0.1881, 0.8821]], "relaxed_in": "r²SCAN", "starting_structure": "a calculated one from the Materials Cloud three-dimensional crystals database, as copied in the data set Massive Atomic Diversity"}, "ground_state": {"method": "r²SCAN", "program": "dft", "energy_above_hull_meV_per_atom": 0, "magnetic_order": "none"}, "notes_on_the_results": {"notes": ["Relaxing moves the nearest atoms: 6 O by between 0.64 Å inwards and 0.28 Å outwards. That counts only the distance from the site, and the whole move is up to 1.14 Å. The distances that shorten by 0.4 Å or more, to under 3.6 Å, are 1 O–Sc from 2.66 to 2.23 Å, 1 O–O from 2.64 to 1.33 Å, 2 O–Sc from 4.12 to 3.18 Å, 2 O–O from 3.32 to 2.85 Å, 1 O–O from 3.58 to 3.01 Å and 1 O–O from 4.11 to 3.57 Å.", "The crystal's gap in r²SCAN is 4.31 eV, and the vacancy leaves 2.0 electrons in it, about 0.4 eV above the valence band, and 1.0 empty states in it, about 1.4 eV above the valence band. Further filled levels lie up to about 0.1 eV above the valence band.", "Many real oxides, nitrides and halides trap a hole on one or two anions beside a cation's vacancy, and a functional without exact exchange tends to spread it. So such a vacancy's empty levels may lie much deeper in the gap, and nothing here shows that it is a shallow acceptor.", "A learned potential (PET-OMat) gave DFT its first guess. It also pushed the atoms around this vacancy to look for other minima, and the lowest that it reached in that way led DFT to the form that counts. Such a search can miss a still lower one. Eight further starting structures for DFT had a new bond between two of the vacancy's anions, or one anion moved into the empty site. Those gave no clearly lower form. Also relaxed: the same site from a starting structure with an anion in the empty site, 0.34 eV higher (its largest move is O's 1.01 Å, its shortest new contact is O–O at 1.31 Å and its highest filled level lies about 0.4 eV above the valence band); the same site from a starting structure with bonded anions, 0.50 eV higher (its largest move is O's 1.16 Å, its shortest new contact is O–O at 1.33 Å and its highest filled level lies about 0.4 eV above the valence band); the same site from a starting structure with bonded anions, 0.62 eV higher (its largest move is O's 1.17 Å and its shortest new contact is O–O at 1.34 Å); the same site from its first guess, 0.94 eV higher; the same site from a starting structure with bonded anions, 1.26 eV higher; the same site from a starting structure with an anion in the empty site, 1.37 eV higher."]}, "run_times": {"this_property": ["The learned potential PET-OMat, relaxations of a supercell with a vacancy (113 atoms, 1 defect position): 1.7 min on 16 vCPUs (AMD EPYC).", "r²SCAN relaxation in a fixed cell, 21 runs (4 k-points): from 34 s (114 atoms, 5 steps) to 98 s (113 atoms, spin-polarised, 9 steps) on 16 vCPUs (AMD EPYC), summing to 25 min.", "r²SCAN single point, 22 runs (113 atoms, spin-polarised): from 34 s (4 k-points) to 74 s (12 k-points) on 16 vCPUs (AMD EPYC), summing to 16 min.", "r²SCAN single point, 2 runs (19 atoms): 9 s (24 k-points) and 18 s (72 k-points) on 4 vCPUs (AMD EPYC).", "Together these used 11 vCPU-hours.", "Its runs, timed or not, include those on the perfect crystal, but not any shared ones behind its element's energy."]}}